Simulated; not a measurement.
{"formula": "TiNb2Si2", "space_group": "P4/mbm", "property": "optical response and colour of a metal", "method": {"name": "r²SCAN", "program": "dft", "known_error": "In our tests on 21 metals, its reflectance near 633 nm missed the measured one by 4 percentage points in the median, but by 19 to 28 in copper, TiN and AuAl₂, and in an earlier test by 38 in VN."}, "notes": ["The spectrum is that of independent particles, without local fields or spin–orbit coupling. The free electrons' damping isn't calculated, but taken as 0.1 eV. The transitions between bands are smeared by 0.1 eV, and their lifetimes, which would smooth peaks and dips, are left out.", "A reflectance is a flat surface's at normal incidence, and the colour is that of its mirror reflection in daylight. They and ε are means over polarisations. The film is free-standing and has that mean ε, and the sunlight is AM1.5G. The sphere is far smaller than the wavelength, and a value for a range is a mean over photon energy. The dip is the lowest clear local minimum from 390 to 750 nm, and its place is only rough.", "The lowest plasmon is taken as the first energy at which ε₁ rises through zero with an ε₂ under 2, or under 5 if that zero is sharp. The strongest peak of energy loss can lie far higher. Over 8 eV ε₁ often grazes zero, so the plasmon can be many eV wide, and another zero could have counted. Its energy hasn't been tested against measurement."], "structure": {"cell": {"a": 6.664, "c": 3.497}, "sites": [["Ti", "2a", 0, 0, 0], ["Nb", "4h", 0.1723, 0.6723, 0.5], ["Si", "4g", 0.3729, 0.8729, 0]], "relaxed_in": "r²SCAN", "starting_structure": "a calculated one from the Open Quantum Materials Database"}, "values": {"unscreened_plasma_energy_of_free_electrons_eV": 2.48, "least_unscreened_plasma_energy_over_polarisations_eV": 2.24, "polarisation_of_plasmon_and_onset": "along c", "lowest_plasmon_eV": 19.71, "interband_onset_eV": null, "reflectance_percent": {"450 nm": 46, "550 nm": 49, "633 nm": 56, "650 nm": 57}, "permittivity_at_633_nm": {"ε1": -0.69, "ε2": 22}, "dip_in_reflectance": {"wavelength_nm": 480, "reflectance_percent": 45}, "interband_ε2": {"0.5 eV": 54, "0.75 eV": 47, "1 eV": 42, "1.25 eV": 39, "1.5 eV": 30, "2 eV": 21, "3 eV": 17, "5 eV": 11}, "plasmonic_quality_−ε1/ε2_at_633_nm": 0.03, "colour_CIELAB": {"L*": 76, "a*": 4, "b*": 4, "C*": 6}, "sunlight_absorbed_by_an_opaque_piece_percent": 44, "daylight_through_a_10_nm_film_percent": 25, "width_of_hyperbolic_range_eV": 0.0, "absorption_of_a_small_sphere_in_water_um2_per_um3": {"400 to 700 nm": 13, "700 to 1350 nm": 4.2}, "mean_interband_ε2_from_800_to_2500_nm": 42}, "ground_state": {"method": "r²SCAN", "program": "dft", "energy_above_hull_meV_per_atom": 0, "magnetic_order": "none"}, "notes_on_the_results": {"notes": ["The free electrons' plasma energy is 2.48 eV (2.2 across c and 2.9 along c). The plasmon is given for light polarised along c, where the crystal conducts best. That polarisation's ε₁ first rises through zero at 0.95 eV, but with an ε₂ of 35 that is too damped to count as a plasmon. The lowest zero that is sharp, or has little loss, is the plasmon at 19.71 eV.", "Up to 8 eV, the mean ε₂ of the transitions between bands has a local peak of 11 at 6.8 eV. For light polarised along c, the ε₂ of the transitions between bands is already over 1 at 0.3 eV, the lowest energy that is looked at, so no onset is given. A clear window, in which it stays under 1 just above the plasmon, is looked for only where the plasmon lies under 5 eV.", "At 633 nm, by axis, ε is −2.4 + 23i across c and 2.8 + 21i along c. Depending on the polarisation, it reflects 58% across c and 53% along c, a contrast of 5 points.", "The absorption of a small sphere of it in water has no strong, clear peak between 0.5 and 5 eV, but rises to 41 μm² per μm³ by 5 eV. The sphere's plasmon needs ε₁ near −3.5 and a small ε₂.", "From 0.3 eV, the lowest energy that is looked at, to 0.95 eV, ε₁ is negative for one polarisation and positive for another, and that is the widest of several such stretches. But to count as hyperbolic it has to be larger in size than ε₂ in both, and no such range is 0.05 eV wide. Within that stretch it comes nearest at 0.31 eV, where ε is 16 + 61i across c and −30 + 120i along c."]}, "run_times": {"this_property": ["r²SCAN single point with independent-particle optics (10 atoms, 400 k-points, 200-point k-mesh for the optics, 125 bands, k·p interpolation between the k-points): 74 s on 4 vCPUs (AMD EPYC)."]}}